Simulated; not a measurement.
{"material": "amorphous Zr₀.₈Ti₀.₂O₁.₄₅N₀.₃₆ on 4H-SiC", "family": "amorphous insulators on GaN and silicon carbide", "design": {"channel": "4H-SiC", "host": "Zr", "guest": "Ti", "share": 0.2, "nitrogen": 0.2}, "what": "one cell of amorphous Zr₀.₈Ti₀.₂O₁.₄₅N₀.₃₆", "formula": "Ti7Zr28N12O52", "method": "Quenched from the melt with the learned potential PET-MAD, which also gave the vibrations, and relaxed with its cell in r²SCAN (our DFT code). The gap with vibrations is from one snapshot, so its difference from the gap at rest is noisy. A gap is at Γ. It passes over one filled level for every 20 anions, and up to as many empty ones that are spread over fewer than ten atoms. The optical permittivity is from r²SCAN in VASP.", "check_against_measurements": {"summary": "Barriers for holes were compared with 18 photoemission values from three groups, mostly of simple oxides on GaN. A change of insulator within one group's values was 0.63 eV off, against 1.03 eV for predicting no change, but among the metal oxides alone it was hardly better than predicting no change. Barriers for electrons failed the same check (1.6 eV off, no better than no change), and oxynitrides, the interface's own dipole and the other properties are unchecked.", "properties": {"barrier for holes": {"bar": "missed, with an error in a change of 0.63 eV, where 0.5 was allowed and predicting no change gives 1.03", "least_change_taken_as_resolved": "0.65 eV"}}, "failed": {"barrier for electrons": "an error in a change of 1.63 eV, against a bar of 0.50 and 1.60 for predicting no change"}}, "known_limit": "Against 12 measured cases on GaN and SiC, ten of this method's conduction edges were within about 0.8 eV, as often high as low. MgO's was about 3 eV too low, and that of an oxide of Al and Ti 1.5 eV too high. So a change in the barrier for electrons between insulators was no better than predicting none.", "caveats": ["By our own rule, a cell is partly crystallised if its cations' strongest Bragg peak is over half a perfect crystal's. Glassy ones have 0.15 to 0.4 of it, and some lie between.", "The hybrid's gaps of these glasses can miss those of real films by about 2 eV either way. Silica's is 9.9 eV against a measured 8.9 (Afanas'ev and Stesmans, 2000), and MgO's barriers on GaN are 2.3 eV for holes and 0.1 for electrons, against a measured 1.2 and 2.8 (Supardan and colleagues, 2019)."], "quench_ps": 13.8, "partly_crystallised": false, "density_g_cm3": 5.031, "optical_permittivity_zz": 5.266, "gap_ev": {"r2scan": 3.255, "hse06": 4.098, "dielectric_dependent_pbe0": 4.352, "dielectric_dependent_pbe0_with_vibrations": 4.236}, "cations": {"Ti": {"anions_around": 5.429, "median_bond_angstrom": 1.941}, "Zr": {"anions_around": 6.393, "median_bond_angstrom": 2.133}}, "largest_force_left_ev_angstrom": 0.026, "structure_from_learned_potential": {"lattice_angstrom": [[10.866, 0.0, 0.0], [0.0, 10.866, 0.0], [0.0, 0.0, 10.866]], "sites_fractional": [["O", 0.7567, 0.4435, 0.2189], ["Zr", 0.6905, 0.1413, 0.507], ["N", 0.4014, 0.2714, 0.9231], ["O", 0.6418, 0.1833, 0.6963], ["Zr", 0.2272, 0.4343, 0.3711], ["Zr", 0.0033, 0.6324, 0.4832], ["N", 0.2724, 0.9536, 0.3595], ["Zr", 0.9146, 0.0962, 0.3071], ["O", 0.3138, 0.4959, 0.0007], ["O", 0.3509, 0.0229, 0.8832], ["Zr", 0.0086, 0.2023, 0.0365], ["O", 0.0245, 0.874, 0.659], ["O", 0.1495, 0.6598, 0.1154], ["O", 0.5405, 0.8006, 0.9661], ["N", 0.5201, 0.9336, 0.7316], ["Zr", 0.986, 0.0034, 0.7963], ["Zr", 0.5987, 0.3932, 0.3084], ["Zr", 0.7739, 0.2561, 0.8097], ["N", 0.1155, 0.3385, 0.9196], ["Zr", 0.0972, 0.4843, 0.0495], ["O", 0.4376, 0.4637, 0.2435], ["O", 0.0427, 0.5439, 0.3188], ["Zr", 0.4819, 0.9061, 0.5197], ["Ti", 0.7273, 0.6037, 0.5127], ["N", 0.7286, 0.9004, 0.1629], ["O", 0.0703, 0.3428, 0.4321], ["O", 0.3037, 0.9015, 0.6273], ["O", 0.649, 0.1375, 0.9376], ["O", 0.5938, 0.6517, 0.1567], ["Zr", 0.0125, 0.2253, 0.5769], ["O", 0.8938, 0.6666, 0.6494], ["O", 0.4946, 0.0837, 0.4946], ["Ti", 0.128, 0.777, 0.997], ["N", 0.7068, 0.0773, 0.3228], ["N", 0.5927, 0.5562, 0.4277], ["N", 0.0842, 0.7902, 0.4255], ["O", 0.7986, 0.8613, 0.7679], ["O", 0.9782, 0.3655, 0.1359], ["O", 0.6757, 0.9329, 0.5307], ["Zr", 0.4646, 0.655, 0.3206], ["Zr", 0.9068, 0.6923, 0.8402], ["Zr", 0.2021, 0.7804, 0.2751], ["Ti", 0.7243, 0.9031, 0.3351], ["O", 0.1587, 0.3089, 0.6712], ["O", 0.7353, 0.6614, 0.8962], ["N", 0.2799, 0.8014, 0.933], ["Zr", 0.6237, 0.7815, 0.7975], ["O", 0.9125, 0.5799, 0.0152], ["Zr", 0.4057, 0.6617, 0.0132], ["Zr", 0.1458, 0.4771, 0.7486], ["O", 0.8526, 0.4967, 0.4657], ["O", 0.3746, 0.188, 0.6948], ["O", 0.2086, 0.3932, 0.1863], ["O", 0.4387, 0.706, 0.7718], ["O", 0.0708, 0.1316, 0.2026], ["O", 0.1158, 0.0789, 0.9285], ["O", 0.8955, 0.1423, 0.8887], ["Zr", 0.9237, 0.4032, 0.3174], ["Ti", 0.576, 0.8296, 0.1387], ["O", 0.1288, 0.5526, 0.5828], ["O", 0.3638, 0.4464, 0.5103], ["O", 0.9899, 0.845, 0.914], ["Ti", 0.3651, 0.8688, 0.7801], ["O", 0.5504, 0.2585, 0.1709], ["O", 0.279, 0.62, 0.3386], ["O", 0.8655, 0.2346, 0.4233], ["O", 0.7531, 0.3835, 0.9355], ["Ti", 0.2225, 0.1138, 0.3049], ["Zr", 0.2253, 0.198, 0.8215], ["O", 0.6369, 0.6654, 0.6479], ["O", 0.8478, 0.151, 0.1327], ["O", 0.8969, 0.3211, 0.6874], ["O", 0.5417, 0.5215, 0.9651], ["O", 0.1152, 0.0895, 0.689], ["Zr", 0.1508, 0.938, 0.5191], ["N", 0.384, 0.7776, 0.1674], ["Zr", 0.4591, 0.5724, 0.6192], ["O", 0.1519, 0.8947, 0.1226], ["Zr", 0.3717, 0.3172, 0.1172], ["O", 0.0801, 0.0951, 0.4365], ["O", 0.3219, 0.5026, 0.7544], ["O", 0.0858, 0.6146, 0.869], ["O", 0.8764, 0.0702, 0.6302], ["O", 0.8897, 0.942, 0.4007], ["Zr", 0.4197, 0.2595, 0.5256], ["Zr", 0.7311, 0.5302, 0.0394], ["Zr", 0.662, 0.1022, 0.131], ["Zr", 0.3274, 0.9592, 0.0667], ["O", 0.2994, 0.1372, 0.138], ["Ti", 0.4428, 0.4276, 0.8616], ["O", 0.5052, 0.9942, 0.1119], ["O", 0.7991, 0.739, 0.4397], ["N", 0.3053, 0.2473, 0.3739], ["O", 0.4257, 0.7227, 0.5024], ["O", 0.5594, 0.8354, 0.3356], ["Zr", 0.851, 0.8673, 0.5818], ["O", 0.5381, 0.4312, 0.721], ["Zr", 0.5105, 0.1172, 0.8165], ["N", 0.5963, 0.2959, 0.4631]]}, "structure_after_r2scan": {"lattice_angstrom": [[11.103, 0.087, -0.058], [0.087, 10.925, 0.097], [-0.058, 0.097, 10.585]], "sites_fractional": [["O", 0.7569, 0.4443, 0.2178], ["Zr", 0.6935, 0.1385, 0.5082], ["N", 0.3962, 0.2684, 0.9265], ["O", 0.6309, 0.1763, 0.6934], ["Zr", 0.2216, 0.4391, 0.3836], ["Zr", 0.0024, 0.6356, 0.4826], ["N", 0.2735, 0.9577, 0.36], ["Zr", 0.9144, 0.0934, 0.3031], ["O", 0.3281, 0.497, 0.0015], ["O", 0.3465, 0.0206, 0.8818], ["Zr", 0.0005, 0.2081, 0.0328], ["O", 0.0214, 0.8788, 0.6579], ["O", 0.1476, 0.6606, 0.1191], ["O", 0.5415, 0.8068, 0.9641], ["N", 0.5181, 0.9333, 0.7283], ["Zr", 0.9859, 0.0059, 0.798], ["Zr", 0.6004, 0.3946, 0.3052], ["Zr", 0.7619, 0.2555, 0.8056], ["N", 0.1195, 0.3453, 0.9235], ["Zr", 0.0914, 0.4883, 0.0551], ["O", 0.4405, 0.4663, 0.2434], ["O", 0.0388, 0.5448, 0.3183], ["Zr", 0.4785, 0.9102, 0.5114], ["Ti", 0.7281, 0.6022, 0.5131], ["N", 0.7258, 0.8985, 0.1584], ["O", 0.0678, 0.3403, 0.432], ["O", 0.3041, 0.8967, 0.6254], ["O", 0.644, 0.146, 0.9361], ["O", 0.5842, 0.6533, 0.1532], ["Zr", 0.0081, 0.2254, 0.5754], ["O", 0.9038, 0.6675, 0.6551], ["O", 0.4971, 0.0855, 0.4869], ["Ti", 0.1372, 0.7746, 0.9915], ["N", 0.709, 0.0741, 0.3229], ["N", 0.5953, 0.5542, 0.4297], ["N", 0.0905, 0.7889, 0.4274], ["O", 0.7992, 0.8596, 0.7712], ["O", 0.9773, 0.3664, 0.1378], ["O", 0.6755, 0.9316, 0.5322], ["Zr", 0.4614, 0.6526, 0.3206], ["Zr", 0.9083, 0.6961, 0.8476], ["Zr", 0.203, 0.778, 0.2745], ["Ti", 0.7268, 0.9005, 0.3347], ["O", 0.1475, 0.3122, 0.6771], ["O", 0.7376, 0.6686, 0.9033], ["N", 0.2872, 0.7976, 0.9326], ["Zr", 0.6256, 0.7819, 0.7958], ["O", 0.9139, 0.579, 0.0161], ["Zr", 0.4213, 0.6582, 0.0119], ["Zr", 0.1537, 0.4817, 0.7512], ["O", 0.8553, 0.5002, 0.4685], ["O", 0.37, 0.1893, 0.6939], ["O", 0.2087, 0.4033, 0.1919], ["O", 0.447, 0.7009, 0.7772], ["O", 0.0664, 0.1316, 0.1975], ["O", 0.1096, 0.0864, 0.9293], ["O", 0.8906, 0.1438, 0.8821], ["Zr", 0.9215, 0.404, 0.3198], ["Ti", 0.5753, 0.8341, 0.1409], ["O", 0.132, 0.5428, 0.5713], ["O", 0.3691, 0.4452, 0.5108], ["O", 0.9968, 0.8466, 0.9141], ["Ti", 0.3697, 0.8664, 0.7808], ["O", 0.5464, 0.2587, 0.1728], ["O", 0.2795, 0.6189, 0.3415], ["O", 0.8666, 0.2346, 0.4153], ["O", 0.7655, 0.3847, 0.9314], ["Ti", 0.2192, 0.1176, 0.3047], ["Zr", 0.2218, 0.1997, 0.8241], ["O", 0.6432, 0.6538, 0.6551], ["O", 0.8422, 0.1529, 0.1286], ["O", 0.8779, 0.3101, 0.6737], ["O", 0.5512, 0.5146, 0.9641], ["O", 0.1126, 0.0899, 0.687], ["Zr", 0.1495, 0.9381, 0.5216], ["N", 0.3843, 0.779, 0.1709], ["Zr", 0.4672, 0.5687, 0.6216], ["O", 0.1561, 0.8943, 0.1183], ["Zr", 0.3652, 0.319, 0.1272], ["O", 0.0761, 0.0937, 0.4348], ["O", 0.3262, 0.5024, 0.7519], ["O", 0.0892, 0.617, 0.8713], ["O", 0.8713, 0.0668, 0.623], ["O", 0.8913, 0.9354, 0.394], ["Zr", 0.426, 0.2593, 0.5242], ["Zr", 0.7326, 0.5273, 0.0356], ["Zr", 0.6576, 0.1059, 0.1319], ["Zr", 0.3274, 0.958, 0.072], ["O", 0.2947, 0.1374, 0.1389], ["Ti", 0.4421, 0.4227, 0.8673], ["O", 0.5041, 0.998, 0.1121], ["O", 0.7986, 0.7395, 0.4408], ["N", 0.3029, 0.2498, 0.3743], ["O", 0.4307, 0.7215, 0.5043], ["O", 0.5628, 0.8363, 0.3361], ["Zr", 0.8495, 0.8694, 0.5833], ["O", 0.5383, 0.4201, 0.7241], ["Zr", 0.5033, 0.1152, 0.8182], ["N", 0.6003, 0.2949, 0.4618]]}, "run_times": ["r²SCAN and HSE06 on the channel's crystal in our DFT code (8 atoms): 8 s on 16 vCPUs (Intel Xeon).", "melt, quench and vibrations of the glass with PET-MAD, 6 runs (99 atoms): 643 to 735 s each on 4 vCPUs (Intel Xeon).", "r²SCAN relaxation of the glass in our DFT code, 6 runs (99 atoms): 232 to 720 s each on 16 vCPUs (Intel Xeon).", "levels of the glass in our DFT code, once with HSE06 and twice with dielectric-dependent PBE0, 6 runs (99 atoms): 301 to 683 s each on 16 vCPUs (Intel Xeon).", "melt and quench of the insulator on the channel with PET-MAD, 10 runs (277 atoms): 645 to 2,069 s each on 16 vCPUs (AMD EPYC, Intel Xeon).", "r²SCAN relaxation of the stack in our DFT code, 10 runs (373 atoms): 207 to 551 s each on 16 vCPUs (Intel Xeon)."]}